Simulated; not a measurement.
{"formula": "CaLaFeO4", "space_group": "C222_1", "property": "orbital make-up of the electronic states", "method": {"name": "r²SCAN+U (U = 2.5 eV on Fe), with Löwdin's projections of the states", "program": "our DFT code", "known_error": "In our tests on eleven compounds of Cr to Ni, VASP's U, which acts on other orbitals than our DFT code's, gave the d states 1 to 9 points more of the valence edge, in one made the lowest empty state another band's, and moved the d states' centre up by up to 0.4 eV and the anion's p down by up to 0.6 in the five where those were compared, while another choice of orbitals often changes a share by 10 to 60% of itself."}, "notes": ["Our DFT code projects the states on free atoms' orbitals, made orthogonal by Löwdin's method, and our own script averages over energy, so counts and shares are approximate.", "A shell's centre is the mean energy of the middle 80% of its filled states, over all its element's atoms, and its marks are the means around their 10% and 90% points. Its count includes its share of the bonds, so a formally empty shell has one too.", "What a shell has below the lowest energy that is counted, as in the 2s bands of N, O and F, is left out, so its count can be short.", "Energies are from the valence-band top, and states are counted down to −12 eV. A shell may have gaps between its marks, so its centre is a mean and needn't be a level. Weight in a distant band can pull a mark far out, and the centre too.", "The U lowers the filled states of the shell that it acts on and raises the empty ones, so these figures depend on its size.", "The shares of the highest filled and the lowest empty state are means over any states that are degenerate with them. Those within 0.3 eV can differ, since a flatter band nearby can outweigh that state.", "The rest of the states lies in shells that aren't named, such as most elements' outer s, or in no orbital, as between the atoms. Most metals' empty p shells aren't projected on, so their neighbours' counts and shares take in part of that weight.", "The empty d shell of Ca is projected on for the shares, and not for the counts.", "The d shells of Ca and La are wide enough to take in part of the neighbours' states, so their weight in the filled states can be too high.", "The f shell of La is empty in the free atom, so its count is mixed in from other states, and its weight in the filled states depends much on the projection.", "The remaining notes are on the crystal's structure and ground state.", "In our tests on oxides, the gap in r²SCAN with a U missed measured ones by 0.5 eV on average, and was about as often too wide as too narrow.", "r²SCAN+U can choose the wrong magnetic order, or give one to a crystal that really has none."], "values": {"filled_shells": {"La 5d": {"electrons_per_atom": 1.2, "centre_eV": -3.01, "lower_mark_eV": -4.9, "upper_mark_eV": -1.8}, "La 4f": {"electrons_per_atom": 0.2, "centre_eV": -2.14, "lower_mark_eV": -4.1, "upper_mark_eV": -1.1}, "Fe 3d": {"electrons_per_atom": 5.7, "centre_eV": -5.57, "lower_mark_eV": -6.9, "upper_mark_eV": -1.5}, "O 2p": {"electrons_per_atom": 5.1, "centre_eV": -2.54, "lower_mark_eV": -5.0, "upper_mark_eV": -1.1}}, "shares_within_0.3_eV_of_the_valence_band_top_percent": {"O 2p": 70, "Fe 3d": 24, "Ca 3d": 1, "La 5d": 1, "La 4f": 1, "the rest": 4}, "shares_within_0.3_eV_of_the_conduction_band_bottom_percent": {"Fe 3d": 84, "O 2p": 8, "La 5d": 3, "La 4f": 2, "Ca 3d": 1, "the rest": 1}, "shares_of_the_highest_filled_state_percent": {"O 2p": 73, "Fe 3d": 23, "Ca 3d": 1, "the rest": 3}, "shares_of_the_lowest_empty_state_percent": {"Fe 3d": 80, "O 2p": 7, "La 5d": 7, "Ca 3d": 3, "La 4f": 2, "the rest": 1}}, "structure": {"cell": {"a": 5.417, "b": 12.479, "c": 5.417}, "sites": [["Ca", "4b", 0, 0.1033, 0.25], ["La", "4b", 0, 0.3913, 0.25], ["Fe", "4b", 0, 0.7544, 0.25], ["O", "4b", 0, 0.5784, 0.25], ["O", "4b", 0, 0.9196, 0.25], ["O", "8c", 0.2149, 0.2438, 0.4641]], "relaxed_in": "r²SCAN+U (U = 2.5 eV on Fe)", "starting_structure": "a calculated one from the Materials Project"}, "ground_state": {"method": "r²SCAN+U", "program": "our DFT code", "energy_above_hull_meV_per_atom": 66, "magnetic_order": "antiferromagnetic"}, "run_times": {"this_property": ["Our DFT code, r²SCAN+U single point with density of states, 2 runs (14 atoms, 5×5×5 k-mesh, 1,210-point k-mesh for the density of states, spin-polarised): 1.8 to 2.1 min each on 16 vCPUs (AMD EPYC).", "Of these, the runs added for the analysis of the shells (methods run: r²SCAN+U) used 33 vCPU-minutes.", "Of these, the runs added for the analysis of the band edges (methods run: r²SCAN+U) used 29 vCPU-minutes.", "A calculation may also rest on runs that weren't added for it."]}}